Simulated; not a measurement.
{"formula": "Y2SiO5", "space_group": "P2_1/c", "property": "point defect", "of": {"defect": "P on Si's site"}, "method": {"name": "r²SCAN supercell at one k-point, searched from several starting structures in PBEsol, corrected for its size, and set against HSE06's band edges", "program": "VASP 6.6.1, with our DFT code for the band edges and the permittivity, and pydefect 0.10.1 for the correction", "known_error": "Twenty donors' levels were 0.15 eV from measured ones on average, but the seven deeper than 0.1 eV were 0.4 off and the worst 1.4; formation energies were 0.5 eV off for Schottky and Frenkel pairs, nearly all in halides, and a like calculation of neutral oxygen vacancies was 0.8 eV off."}, "notes": ["Charges from +1 to −3 were calculated, in a supercell of 64 atoms whose images lie 9.6 Å apart. There, at one mean-value k-point, away from Γ, VASP relaxed 19 defect structures with PBEsol, and then, with r²SCAN, the best at each charge that the defect held. A relaxation stops, often at its first step in the second functional, once it is predicted to gain under 4 meV more in the first or 8 meV in the second, and that gain is counted. One that runs out of steps may have up to 50 meV left. The size correction (after Kumagai and Oba) uses a static permittivity of 12.0 to 13.8 by axis.", "The remaining notes are on the crystal's structure and ground state.", "The gap in r²SCAN is typically 20 to 30% too narrow, by our tests."], "caution": "Some of these results are doubtful; see the notes after them.", "values": {"host_band_gap_eV": 6.52, "stable_charges": [1, -1], "further_charges_may_be_stable": true, "transition_levels": [{"charges": "+1/-1", "above_valence_band_eV": 5.06, "below_conduction_band_eV": 1.46}], "formation_energy_with_fermi_level_at_valence_band_top_eV": {"+1": -3.71, "-1": 6.41}, "formation_energy_with_fermi_level_in_mid_gap_eV": -0.45, "growth_for_these_energies": {"favours_the_defect": "most", "chemical_potentials_from_elements_at_0_K_eV": {"P": -0.09, "Si": -1.77}, "in_equilibrium_with": ["solid Y₂O₃ from the Materials Project", "solid YP from the Materials Project", "solid YPO₄ from the Materials Project"]}}, "structure": {"cell": {"a": 9.051, "b": 6.872, "c": 6.689, "beta": 106.13}, "sites": [["Y", "4e", 0.0268, 0.1253, 0.2325], ["Y", "4e", 0.3763, 0.1394, 0.0621], ["Si", "4e", 0.2995, 0.5884, 0.0277], ["O", "4e", 0.1153, 0.6352, 0.9922], ["O", "4e", 0.1139, 0.119, 0.94], ["O", "4e", 0.292, 0.0713, 0.3404], ["O", "4e", 0.3747, 0.0487, 0.728], ["O", "4e", 0.3961, 0.7188, 0.5216]], "relaxed_in": "r²SCAN", "starting_structure": "a calculated one from the Open Quantum Materials Database"}, "ground_state": {"method": "r²SCAN", "program": "our DFT code", "energy_above_hull_meV_per_atom": 12, "magnetic_order": "none"}, "notes_on_the_results": {"notes": ["Aligned by the mean electrostatic potential, HSE06's valence-band top lies 0.80 eV below r²SCAN's, and its conduction-band bottom 0.31 eV above r²SCAN's, whose gap is 5.41 eV with the supercell's settings. Unless it is said below, a deep level stays put while those edges move, so its depth changes by that edge's shift.", "The level (+1/−1) takes more than one electron at once (negative U), and there the charge 0 lies 0.57 eV higher with its electron self-trapped (and its self-interaction taken out).", "At a charge of +1, it has 4 O at 1.51 to 1.56 Å, where Si had 4 O at 1.59 to 1.65 Å. At a charge of −1, it has 3 O at 1.57 to 1.62 Å, where Si had 4 O at 1.59 to 1.65 Å (of which 1 O is now 2.98 Å away), and lies 1.1 Å off the site. At a charge of −3, it has 2 O at 1.66 to 1.74 Å, where Si had 4 O at 1.59 to 1.65 Å (of which 2 O are now 2.43 to 2.60 Å away), and lies 0.6 Å off the site, and one O atom has moved 1.4 Å off its site.", "The following capture's numbers are only for information, and aren't settled, since the energy of one of its two charges isn't. At a charge of −3 the defect can capture a hole from the valence-band top, which frees 6.14 eV. The atoms then move, by 14.4 amu^½ Å in mass-weighted distance, and give 2.03 eV to phonons, so the emission peaks at 4.11 eV. Of that relaxation, 0.34 eV is the correction for the cell's size, mostly for the ions' polarisation beyond it. The motion and its forces are only those within the cell. By the forces that set off that motion, the phonons' mean energy is 44 meV, and so the Huang–Rhys factor is 46. That makes the band 0.71 eV wide at half its height in the cold, and 0.85 eV at 300 K. The two states' parabolas cross 2.1 eV up, which is the classical barrier to capture without light. Any error in HSE06's gap passes into these energies. This capture is at the level (−2/−3), 6.14 eV above the valence-band top and 0.37 eV below the conduction-band bottom. That isn't among the levels above, since the state at a charge of −2 misses being stable by 0.14 eV where it comes nearest. In that state, with one unpaired electron and 86% of the atoms' spin on two Y, it has 3 O at 1.56 to 1.61 Å, where Si had 4 O at 1.59 to 1.65 Å (of which 1 O is now 2.99 Å away), and lies 1.1 Å off the site.", "At a charge of −3, but for the move of the conduction-band bottom to HSE06's, electrons are bound hardly more deeply than in the perfect crystal, if at all, and may lie on the host. So that charge isn't counted. Whether a charge more negative than −1 is stable isn't known, since that turns on an energy that this method can't give.", "These numbers aren't settled, and are only for information. With the Fermi level at the valence-band top, the formation energy came out at 12.83 eV at a charge of −2 and 18.98 eV at −3. Counted from the valence-band top, the runs put the level (−1/−3) at 6.29 eV.", "With the Fermi level at the valence-band top, the formation energy is 1.91 eV at a charge of 0. By these runs that charge is never stable.", "O₂ is taken as no richer than at 1000 K and 1 bar, and all else is at 0 K. With the Fermi level less than 3.71 eV above the valence-band top, or less than 0.11 eV below the conduction-band bottom, its energy is below zero, so it would form until it had pushed the Fermi level back.", "Only the nearest neighbours are listed, so longer bonds may be left out. HSE06 often makes so wide a gap too narrow, by a few tenths of an eV or, in the widest, by over 2 eV, so levels may lie further from one edge or both than is given, and one just inside the true gap may be missed. The edges' error also passes into the formation energies of charged states, and of those with a shallow or localised carrier.", "The remaining notes are on the crystal's structure and ground state.", "The crystal lies 12 meV per atom above another structure of this formula, a measured one (COD 1542007) in space group C2/c."]}, "run_times": {"this_property": ["Our DFT code, r²SCAN single point (32 atoms, 24 k-points): 12 s on 4 vCPUs (AMD EPYC).", "Our DFT code, HSE06 single point with band energies (32 atoms, 18 k-points, bands at 2 k-points): 91 s on 16 vCPUs (AMD EPYC).", "Our DFT code, r²SCAN single point with band energies (32 atoms, 54 k-points, bands at 4 k-points): 13 s on 16 vCPUs (AMD EPYC).", "Our DFT code, r²SCAN DFPT Γ-point phonons, permittivity and Born charges with their ground state (32 atoms, 24 k-points, further k-points of its own for the field's response): 72 s on 16 vCPUs (AMD EPYC).", "pydefect, finite-size charge corrections, 30 runs: 2 to 5 s each on 4 vCPUs (AMD EPYC), summing to 83 s.", "Its runs, timed or not, include those on the perfect crystal, and any on an element, but not those behind its hull of competing phases."]}}